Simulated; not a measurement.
{"formula": "SrCl2·2H2O", "space_group": "C2/c", "property": "Raman spectrum", "method": {"name": "harmonic modes at Γ, from force constants by displacements in r²SCAN+rVV10, and Born charges and Raman tensors by perturbation theory in r²SCAN, with Placzek's formula for a powder's areas at 532 nm and 300 K, off resonance", "program": "The DFT code, with our own scripts for the modes, their symmetries and their areas", "known_error": "In our tests on 40 insulators, half of 110 measured Raman lines were met within 1.4%, and nine in ten within 7%; the line of largest area was the one that is measured strongest in 8 of 10 crystals (whose spectra we took from memory), and no efficiency was set against a measured one."}, "notes": ["Strongest means of largest area. Widths aren't calculated, and a narrow line may stand taller.", "Only a few kinds of bond are examined in naming a mode's motion, so it may also stretch others.", "The remaining notes are on the crystal's structure and ground state.", "The gap in r²SCAN+rVV10 is typically 20 to 30% too narrow, by our tests."], "caution": "Some of these results are doubtful; see the notes after them.", "values": {"lines_allowed_by_symmetry": 27, "strongest_line_cm-1": 3556, "strongest_line_percent_of_area": 25, "strongest_line_efficiency_1e-9_per_cm_per_sr": 74, "total_efficiency_1e-9_per_cm_per_sr": 290, "lines": [{"frequency_cm-1": 47, "symmetry": "Bg", "area_percent_of_strongest": null, "kinetic_energy_and_motion": "Sr 76%"}, {"frequency_cm-1": 95, "symmetry": "Ag", "area_percent_of_strongest": 12, "kinetic_energy_and_motion": "Cl 62%, Sr 20%, O 16%"}, {"frequency_cm-1": 106, "symmetry": "Bg", "area_percent_of_strongest": 1, "kinetic_energy_and_motion": "Cl 66%, Sr 23%"}, {"frequency_cm-1": 119, "symmetry": "Ag", "area_percent_of_strongest": 8, "kinetic_energy_and_motion": "Sr 58%, Cl 31%"}, {"frequency_cm-1": 123, "symmetry": "Bg", "area_percent_of_strongest": 5, "kinetic_energy_and_motion": "Sr 69%, Cl 19%"}, {"frequency_cm-1": 140, "symmetry": "Ag", "area_percent_of_strongest": 6, "kinetic_energy_and_motion": "Cl 95%"}, {"frequency_cm-1": 141, "symmetry": "Bg", "area_percent_of_strongest": 5, "kinetic_energy_and_motion": "Cl 79%"}, {"frequency_cm-1": 166, "symmetry": "Ag", "area_percent_of_strongest": 4, "kinetic_energy_and_motion": "Cl 73%"}, {"frequency_cm-1": 196, "symmetry": "Bg", "area_percent_of_strongest": 1, "kinetic_energy_and_motion": "O 68%, Cl 19%; shifts H₂O groups"}, {"frequency_cm-1": 201, "symmetry": "Bg", "area_percent_of_strongest": "<1", "kinetic_energy_and_motion": "Cl 85%"}, {"frequency_cm-1": 202, "symmetry": "Ag", "area_percent_of_strongest": 14, "kinetic_energy_and_motion": "O 77%; shifts H₂O groups"}, {"frequency_cm-1": 208, "symmetry": "Bg", "area_percent_of_strongest": "<1", "kinetic_energy_and_motion": "O 74%; shifts H₂O groups"}, {"frequency_cm-1": 210, "symmetry": "Ag", "area_percent_of_strongest": 9, "kinetic_energy_and_motion": "O 62%, Cl 25%; shifts H₂O groups"}, {"frequency_cm-1": 302, "symmetry": "Ag", "area_percent_of_strongest": 5, "kinetic_energy_and_motion": "O 82%; shifts H₂O groups"}, {"frequency_cm-1": 308, "symmetry": "Bg", "area_percent_of_strongest": 3, "kinetic_energy_and_motion": "O 76%; shifts H₂O groups"}, {"frequency_cm-1": 474, "symmetry": "Bg", "area_percent_of_strongest": 3, "kinetic_energy_and_motion": "H 92%; turns H₂O groups"}, {"frequency_cm-1": 514, "symmetry": "Ag", "area_percent_of_strongest": 8, "kinetic_energy_and_motion": "H 93%; turns H₂O groups"}, {"frequency_cm-1": 572, "symmetry": "Ag", "area_percent_of_strongest": 49, "kinetic_energy_and_motion": "H 94%; turns H₂O groups"}, {"frequency_cm-1": 647, "symmetry": "Bg", "area_percent_of_strongest": "<1", "kinetic_energy_and_motion": "H 94%; turns H₂O groups"}, {"frequency_cm-1": 739, "symmetry": "Ag", "area_percent_of_strongest": 3, "kinetic_energy_and_motion": "H 95%; turns H₂O groups"}, {"frequency_cm-1": 746, "symmetry": "Bg", "area_percent_of_strongest": 2, "kinetic_energy_and_motion": "H 95%; turns H₂O groups"}, {"frequency_cm-1": 1647, "symmetry": "Ag", "area_percent_of_strongest": 2, "kinetic_energy_and_motion": "H 94%; bends H₂O groups"}, {"frequency_cm-1": 1648, "symmetry": "Bg", "area_percent_of_strongest": 4, "kinetic_energy_and_motion": "H 94%; bends H₂O groups"}, {"frequency_cm-1": 3331, "symmetry": "Ag", "area_percent_of_strongest": 85, "kinetic_energy_and_motion": "H 94%; stretches O–H"}, {"frequency_cm-1": 3338, "symmetry": "Bg", "area_percent_of_strongest": 63, "kinetic_energy_and_motion": "H 94%; stretches O–H"}, {"frequency_cm-1": 3555, "symmetry": "Bg", "area_percent_of_strongest": "<1", "kinetic_energy_and_motion": "H 94%; stretches O–H"}, {"frequency_cm-1": 3556, "symmetry": "Ag", "area_percent_of_strongest": 100, "kinetic_energy_and_motion": "H 94%; stretches O–H"}], "optical_modes_by_where_symmetry_allows_them": {"Raman": "13Ag + 14Bg", "infrared": "12Au + 12Bu"}, "mean_electronic_permittivity": 2.72}, "structure": {"cell": {"a": 11.596, "b": 6.359, "c": 6.633, "beta": 106.23}, "sites": [["Sr", "4e", 0, 0.2391, 0.25], ["O", "8f", 0.1094, 0.0837, 0.9734], ["H", "8f", 0.1222, 0.1966, 0.8799], ["H", "8f", 0.1904, 0.0466, 0.057], ["Cl", "8f", 0.1477, 0.4068, 0.6564]], "relaxed_in": "r²SCAN+rVV10", "starting_structure": "a measured one, of the deuterated compound, from the Crystallography Open Database"}, "ground_state": {"method": "r²SCAN+rVV10", "program": "dft", "energy_above_hull_meV_per_atom": 0, "magnetic_order": "none"}, "notes_on_the_results": {"notes": ["Its lines under 50 cm⁻¹ aren't counted among the strongest, in the shares or in the efficiencies. They lie close to the laser's own line, and their areas go nearly as the inverse square of an unsure frequency. As calculated, and in percent of the strongest line above 50 cm⁻¹, the area is under 1 at 47 cm⁻¹.", "The line at 3331 cm⁻¹ is 85% as strong as the strongest, so a small error could make them change places.", "In the vibration at 3556 cm⁻¹, with the largest move of an atom taken as 0.1 Å, the first-order changes of length include 0.00 to +0.11 Å for O–H (0.98 to 0.99 Å long).", "For the three strongest lines above 50 cm⁻¹, the sites with at least 15% of the kinetic energy are: H2 (94%) in the Ag line at 3556 cm⁻¹; H1 (94%) in the Ag line at 3331 cm⁻¹; H1 (94%) in the Bg line at 3338 cm⁻¹. An element's sites are numbered in the structure's order.", "A separate calculation of its harmonic spectrum, by frozen waves, found no imaginary mode at its own wavevectors."]}, "run_times": {"this_property": ["r²SCAN+rVV10 finite-difference Γ-point phonons with their ground state (18 atoms, 48 k-points): 64 s on 16 vCPUs (AMD EPYC).", "r²SCAN DFPT permittivity and Born charges with their ground state (18 atoms, 48 k-points, further k-points of its own for the field's response): 13 s on 16 vCPUs (AMD EPYC).", "r²SCAN DFPT Raman tensors and χ⁽²⁾ with their ground state (18 atoms, 3×3×3 k-mesh, 4×4×4 k-mesh for the density and further k-points of its own for the field's response): 45 s on 16 vCPUs (Intel Xeon).", "Together these used 33 vCPU-minutes."]}}